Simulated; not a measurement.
{"formula": "GaAl3P4", "space_group": "P-43m", "property": "thermal expansion", "method": {"name": "the quasi-harmonic approximation to first order (Grüneisen's relation), by finite displacements in r²SCAN", "program": "The DFT code for the forces and stresses, with our own scripts for the phonons and their sums", "known_error": "In our test of r²SCAN on 31 insulators without moments, mostly simple and all bonded in three dimensions, the mean coefficient near 300 K was typically 9% from the measured one, and nine in ten were within 20%."}, "notes": ["The phonons are frozen waves at 5 special wavevectors, in supercells of up to 32 atoms, with the crystal pulled and pushed by up to 0.8%.", "The modes and the stiffness are kept as at 0 K, so above 300 K a real crystal's coefficient usually rises further than these do.", "The full quasi-harmonic approximation, which lets the crystal soften as it swells and here, as a simplification, takes each frequency as a straight line in the strain, tends to overshoot in insulators.", "The listed modes are at the volume of 0 K, and their Grüneisen parameters are for pressure from all sides. A single mode's is less sure than a group's, above all at a low frequency.", "Left out are defects, melting and other changes of phase, and any anharmonicity beyond the modes' shift with strain.", "A mean coefficient is over the directions, and at one temperature unless a range is named. The bulk moduli are Reuss's bound. Those at 0 and 300 K are the static lattice's at those temperatures' volumes, so they have only the softening that comes from swelling. The modes are grouped by frequency, and their Grüneisen parameters are weighted by heat capacity. Those, the thermal pressures and any compliances are at the volume of 0 K with zero-point motion, and the mean coefficient is the thermal pressure over three times the modulus there.", "Wavevectors q are in the reciprocal axes of the conventional cell.", "The remaining notes are on the crystal's structure and ground state.", "The gap in r²SCAN is typically 20 to 30% too narrow, by our tests."], "values": {"mean_linear_expansion_at_300_K_1e-6_per_K": 4.0, "mean_linear_expansion_by_temperature_1e-6_per_K": {"100 K": 0.3, "200 K": 2.7, "300 K": 4.0, "400 K": 4.5, "500 K": 4.8, "700 K": 5.1, "1000 K": 5.3, "1300 K": 5.3}, "mean_linear_expansion_from_300_to_1000_K_1e-6_per_K": 5.0, "fully_quasi_harmonic_expansion_at_300_K_1e-6_per_K": 4.0, "mean_gruneisen_parameter_at_300_K": 0.63, "mean_frequency_by_third_of_the_modes_cm-1": {"lowest": 135, "middle": 315, "highest": 428}, "gruneisen_parameter_by_third_of_the_modes": {"lowest": -0.3, "middle": 1.1, "highest": 1.4}, "part_of_mean_expansion_by_third_of_the_modes_1e-6_per_K": {"lowest": -0.7, "middle": 2.2, "highest": 2.5}, "thermal_pressure_at_300_K_MPa_per_K": 1.1, "zero_point_swelling_percent_of_volume": 0.49, "volume_at_300_K_Å3_per_atom": 20.63, "density_at_300_K_g_per_cm3": 2.76, "static_bulk_modulus_GPa": 90, "bulk_modulus_at_0_K_GPa": 88, "bulk_modulus_at_300_K_GPa": 88, "heat_capacity_at_constant_pressure_at_300_K_J_per_K_mol_atoms": 20.9, "specific_heat_at_300_K_J_per_g_K": 0.608, "calculated_wavevectors": [{"at": "q = (1/4, 0, 0)", "percent_of_zone": 12.5, "modes_as_cm-1_and_gruneisen_parameter": [[69, 0.1], [69, 0.1], [101, 0.9], [132, -0.8], [132, -0.8], [145, -0.3], [173, -0.62], [173, -0.62], [174, -0.66], [292, 1.05], [314, 1.15], [314, 1.15], [338, 1.23], [346, 1.16], [368, 1.24], [400, 1.34], [400, 1.34], [415, 1.61], [415, 1.61], [424, 1.56], [430, 1.32], [430, 1.32], [439, 1.18], [483, 1.03]]}, {"at": "q = (1/4, 1/4, 0)", "percent_of_zone": 25.0, "modes_as_cm-1_and_gruneisen_parameter": [[72, -0.4], [96, 0.2], [126, 0.2], [133, -0.7], [148, -0.3], [161, -0.6], [165, 0.5], [175, -0.48], [199, -0.22], [281, 1.03], [284, 1.01], [307, 1.11], [337, 1.23], [340, 1.33], [371, 1.2], [394, 1.39], [409, 1.39], [411, 1.54], [417, 1.58], [427, 1.37], [430, 1.29], [434, 1.43], [436, 1.27], [471, 1.07]]}, {"at": "q = (1/2, 1/4, 0)", "percent_of_zone": 25.0, "modes_as_cm-1_and_gruneisen_parameter": [[106, -0.2], [115, -0.2], [122, 0.1], [141, -0.3], [150, -0.2], [160, -0.4], [187, -0.13], [202, -0.13], [222, 0.73], [229, 0.99], [284, 1.01], [287, 1.03], [332, 1.31], [338, 1.27], [375, 1.2], [393, 1.42], [395, 1.4], [418, 1.51], [419, 1.5], [423, 1.42], [424, 1.42], [438, 1.45], [450, 1.24], [461, 1.07]]}, {"at": "q = (1/2, 1/4, 1/4)", "percent_of_zone": 25.0, "modes_as_cm-1_and_gruneisen_parameter": [[97, -0.6], [112, -0.2], [120, 0.0], [121, -0.7], [142, -0.5], [147, -0.6], [165, 0.0], [187, -0.14], [249, 0.85], [255, 0.87], [282, 0.92], [296, 0.83], [339, 1.31], [345, 1.24], [371, 1.2], [397, 1.41], [399, 1.44], [421, 1.48], [421, 1.47], [423, 1.43], [426, 1.41], [438, 1.41], [443, 1.27], [450, 1.11]]}, {"at": "q = (1/2, 1/2, 1/4)", "percent_of_zone": 12.5, "modes_as_cm-1_and_gruneisen_parameter": [[100, -0.7], [100, -0.7], [115, -0.1], [122, -1.0], [126, -0.8], [148, -0.3], [148, -0.3], [149, -0.3], [276, 0.92], [278, 0.84], [278, 0.84], [308, 0.63], [346, 1.27], [346, 1.27], [367, 1.24], [407, 1.31], [409, 1.47], [416, 1.41], [416, 1.41], [423, 1.43], [427, 1.42], [437, 1.33], [437, 1.33], [441, 1.31]]}]}, "structure": {"cell": {"a": 5.474}, "sites": [["Ga", "1a", 0, 0, 0], ["Al", "3c", 0, 0.5, 0.5], ["P", "4e", 0.2502, 0.2502, 0.2502]], "relaxed_in": "r²SCAN", "starting_structure": "an ordered model of a disordered alloy, made by putting other elements into a structure from the Materials Project or the Crystallography Open Database and relaxing it with the learned potential PET-OMat"}, "ground_state": {"method": "r²SCAN", "program": "dft", "energy_above_hull_meV_per_atom": 3, "magnetic_order": "none"}, "notes_on_the_results": {"notes": ["As a check, a set that samples the zone more coarsely (2 special wavevectors, in supercells of up to 32 atoms) gives a mean coefficient of 3.9 × 10⁻⁶/K and a mean Grüneisen parameter of 0.62. Both sets were chosen by the learned potentials PET-OMAD and PET-MAD, which give 3.3 and 5.8 × 10⁻⁶/K for the mean coefficient, on structures that the potentials relaxed and DFT didn't.", "In the coarser set of wavevectors, the Grüneisen parameters of the groups of modes differ by up to 0.02, and their mean frequencies by up to 1%.", "Modes with a negative Grüneisen parameter cancel 17% of what the rest adds to the mean coefficient. In the coarser set that share is 17%.", "In DFT the crystal has no imaginary mode at the wavevectors that were calculated for these numbers, near the volume that zero-point motion gives it. It is stable throughout the zone in the learned potentials PET-OMAD, PET-MAD and PET-OMat, on structures that the potentials relaxed and DFT didn't.", "A separate calculation of its harmonic spectrum, by frozen waves, found no imaginary mode at its own wavevectors."]}, "run_times": {"this_property": ["The learned potential PET-OMAD, relaxation, and quasi-harmonic phonons in supercells (8-atom unit cell): 55 s on 4 vCPUs (AMD EPYC).", "The learned potential PET-MAD, relaxation, and quasi-harmonic phonons in supercells (8-atom unit cell): 71 s on 4 vCPUs (AMD EPYC).", "The learned potential PET-OMat, relaxation, and quasi-harmonic phonons in supercells (8-atom unit cell): 57 s on 4 vCPUs (AMD EPYC).", "r²SCAN single point, 8 runs (8 atoms, 128 k-points): 7 to 8 s each on 4 vCPUs (AMD EPYC), summing to 60 s.", "r²SCAN single point, 56 runs (32 atoms): from 13 s to 33 s (both of those: 32 k-points) on 16 vCPUs (AMD EPYC), summing to 18 min.", "Together these used 5.0 vCPU-hours."]}}